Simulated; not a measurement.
{"formula": "LaIrPtAl5", "space_group": "Imm2", "property": "plasma frequency and Fermi velocity", "method": {"name": "r²SCAN", "program": "The DFT code and BoltzTraP2 26.3.1", "known_error": "In our tests on 28 metals, its plasma frequencies missed the measured ones by 13% in the median and were mostly too high, most of all in the magnets Fe and FeSn, at 1.7 and 2.6 times the measured."}, "notes": ["BoltzTraP2 interpolated the bands from 645 irreducible k-points. The sums over the Fermi surface are at 300 K, without spin–orbit coupling. The plasma frequency is Drude's, unscreened. All electrons are taken to have one mean free path λ, which isn't calculated. Correlations that make electrons heavier are left out."], "values": {"plasma_frequency_eV": 4.74, "rms_fermi_velocity_1e5_m_per_s": 7.14, "resistivity_times_mean_free_path_1e-16_ohm_m2": 16.8, "lowest_plasma_frequency_eV": 3.92, "highest_plasma_frequency_eV": 5.28, "resistivity_times_mean_free_path_along_best_axis_1e-16_ohm_m2": 13.3, "resistivity_times_mean_free_path_along_worst_axis_1e-16_ohm_m2": 24.5}, "structure": {"cell": {"a": 4.114, "b": 7.282, "c": 9.951}, "sites": [["La", "2a", 0, 0, 0], ["Ir", "2b", 0, 0.5, 0.2379], ["Pt", "2b", 0, 0.5, 0.7602], ["Al", "2b", 0, 0.5, 0.0004], ["Al", "4d", 0, 0.1859, 0.6599], ["Al", "4d", 0, 0.1911, 0.3434]], "relaxed_in": "r²SCAN", "starting_structure": "a calculated one from the Open Quantum Materials Database"}, "ground_state": {"method": "r²SCAN", "program": "dft", "energy_above_hull_meV_per_atom": 33, "magnetic_order": "none"}, "notes_on_the_results": {"notes": ["The plasma frequency is 5.28 eV along a, 4.93 along c and 3.92 along b, with a root mean square of 4.74. On their own k-mesh, these sums have 0.32 states per eV and atom at the Fermi level.", "The resistivity times λ is 13.3 × 10⁻¹⁶ Ω m² along a, 16.0 along c and 24.5 along b, with a harmonic mean of 16.8."]}, "run_times": {"this_property": ["r²SCAN single point with band energies (8 atoms, 288 k-points, bands at 98 k-points): 18 s on 4 vCPUs (AMD EPYC).", "r²SCAN single point with band energies, 4 runs (8 atoms, 288 k-points): from 11 s (bands at 244 k-points) to 16 s (bands at 320 k-points) on 16 vCPUs (AMD EPYC), summing to 55 s.", "BoltzTraP2, band interpolation and Boltzmann transport, 3 runs (8 atoms): from 8 s (4 bands, 98 irreducible k-points) to 11 s (5 bands, 645 irreducible k-points) on 4 vCPUs (AMD EPYC), summing to 27 s.", "Together these used 18 vCPU-minutes."]}}